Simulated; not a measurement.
{"formula": "W4O10(PO4)", "space_group": "P2_12_12_1", "property": "magnetic ground state among collinear orders", "method": {"name": "r²SCAN+U (U = 3 eV on W)", "program": "dft", "known_error": "On oxides and halides with a U in our tests, it told rightly whether a magnet has a net moment or is an antiferromagnet in 158 of 184, missed measured ordered moments by 0.3 μB on average, and gave an order to 10 of 11 that really have none. Its competing phases and elements may have used any of our builds. Put on one zero, their energies agreed within 0.13 meV per atom in nine of ten, but about one magnetic run in fifty ended in another state."}, "notes": ["The moments are spins alone, and a site's is that within a sphere whose radius is about 0.4 of its atom's shortest bond.", "A label such as W1 counts that element's sites, in the structure's order.", "The values with spin–orbit coupling rest on a further run, with no atom moved and the spins started along c. All the others leave it out.", "The polarisation is averaged over about 0.1 eV."], "caution": "Some of these results are doubtful; see the notes after them.", "values": {"magnetic_order": "ferromagnetic", "kind_of_order_is_decided_in_this_method": false, "net_moment_μB_per_formula_unit": 0.96, "magnetisation_T": 0.043, "site_moments_μB": {"W1": 0.09, "W2": 0.29, "W3": 0.03, "W4": 0.17, "O4": -0.05, "O5": -0.05, "O7": -0.07, "O12": -0.07, "O13": -0.05}, "spin_polarisation_at_fermi_level_percent": 15, "with_spin_orbit": {"sizes_of_spin_moments_μB": {"W": {"from": 0.03, "to": 0.26}}, "net_spin_moment_μB_per_formula_unit": 0.85}, "without_it_on_the_same_k_points": {"sizes_of_spin_moments_μB": {"W": {"from": 0.03, "to": 0.3}}, "net_spin_moment_μB_per_formula_unit": 1.0}, "list_of_orders": [{"order": "parallel spins (0.2 μB on only half of the W)", "energy_meV_per_magnetic_atom": -14.7}, {"order": "spins opposed in all of the W4–W4 pairs at 11.23 Å (0.2 μB on only half of the W)", "energy_meV_per_magnetic_atom": -14.7}, {"order": "no moments", "energy_meV_per_magnetic_atom": 0}]}, "structure": {"cell": {"a": 5.315, "b": 6.577, "c": 29.828}, "sites": [["W", "4a", 0.2407, 0.07, 0.3723], ["W", "4a", 0.2431, 0.4123, 0.4745], ["W", "4a", 0.2448, 0.0924, 0.6783], ["W", "4a", 0.2465, 0.7572, 0.5752], ["P", "4a", 0.2339, 0.7152, 0.2866], ["O", "4a", 0.0191, 0.2627, 0.3385], ["O", "4a", 0.0225, 0.2751, 0.6553], ["O", "4a", 0.0218, 0.1117, 0.2084], ["O", "4a", 0.0273, 0.9392, 0.5486], ["O", "4a", 0.0285, 0.6055, 0.4445], ["O", "4a", 0.039, 0.1088, 0.8978], ["O", "4a", 0.0399, 0.7724, 0.0034], ["O", "4a", 0.0401, 0.4334, 0.1089], ["O", "4a", 0.0508, 0.4275, 0.7988], ["O", "4a", 0.2341, 0.2234, 0.7374], ["O", "4a", 0.2458, 0.9271, 0.6294], ["O", "4a", 0.2436, 0.5823, 0.5265], ["O", "4a", 0.2429, 0.2447, 0.4203], ["O", "4a", 0.256, 0.0923, 0.8154]], "relaxed_in": "r²SCAN+U (U = 3 eV on W)", "starting_structure": "a measured one from the Crystallography Open Database"}, "ground_state": {"method": "r²SCAN+U", "program": "dft", "energy_above_hull_meV_per_atom": 0}, "notes_on_the_results": {"notes": ["By their coarse meshes of k-points, the list's energies can be several meV off.", "In r²SCAN the crystal comes out with no moments instead.", "The magnetic order is undecided, since the lowest states are too close to rank with confidence. One of them has opposed spins and no net moment, and the values are for another. The pairs that O bridges at over 140° are W–O–W at 3.73 Å (162 to 165°) and 3.76 Å (167 to 177°).", "This is the lowest state found from 14 collinear starts. The list's distances and energies, per magnetic atom, are from rougher runs with fewer k-points, on the structure relaxed from parallel spins. With the two compared states relaxed and with the full k-points, the best other state lies within 0.1 meV per magnetic atom of it. The atoms that count as magnetic here are half of the W.", "The electrons with a U may settle in several states, and this is the lowest that a search found in this cell. A run that starts from free atoms' orbitals, with high parallel spins, ends instead in another metallic state. That lies 3 meV per atom above the lowest state that a search of the orbitals finds, with both on a starting guess that a learned potential had relaxed and DFT hadn't.", "The ground state's Fermi level lies about 1.0 eV above a gap of about 1.2 eV, with 4 electrons between them for every 76 atoms. The minority spin has a gap of 2.21 eV, with the Fermi level within 0.05 eV of its upper edge.", "The crystal comes out as a metal with its U, which suits insulators: a U favours moments, and an order of charges or orbitals that would open a gap can be missed."]}}